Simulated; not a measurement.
{"formula": "C22H14Br2O2", "space_group": "P-1", "property": "electric field gradients and quadrupole couplings", "method": {"name": "r²SCAN+rVV10", "program": "dft", "known_error": "In our tests on 74 crystals, 83 quadrupole couplings of various elements lay typically 10% from the measured ones, and within 25% four times in five, though small ones can be far off."}, "notes": ["The gradients are for atoms at rest. Vzz is the tensor's principal value of largest size. A coupling is the size of eQVzz/h, for the isotope's tabulated quadrupole moment Q (Stone, IAEA, INDC(NDS)-0833, 2021). A site's number counts its element's sites in the structure's order.", "Our tests had no ²H. Where water or a CH₃, NH₃ or NH₄ group turns, a measured coupling is an average, and can be far smaller."], "caution": "The crystal's structure or ground state is in some doubt; see the notes after the results.", "values": {"sites": {"C1": {"Vzz_1e21_V_per_m2": 2.03, "asymmetry": 0.29}, "C2": {"Vzz_1e21_V_per_m2": 2.17, "asymmetry": 0.4}, "C3": {"Vzz_1e21_V_per_m2": 3.56, "asymmetry": 0.74}, "C4": {"Vzz_1e21_V_per_m2": -3.38, "asymmetry": 0.43}, "C5": {"Vzz_1e21_V_per_m2": 2.81, "asymmetry": 0.26}, "C6": {"Vzz_1e21_V_per_m2": 2.66, "asymmetry": 0.37}, "C7": {"Vzz_1e21_V_per_m2": 2.96, "asymmetry": 0.12}, "C8": {"Vzz_1e21_V_per_m2": 2.39, "asymmetry": 0.04}, "C9": {"Vzz_1e21_V_per_m2": 3.54, "asymmetry": 0.04}, "C10": {"Vzz_1e21_V_per_m2": 1.65, "asymmetry": 0.28}, "C11": {"Vzz_1e21_V_per_m2": 2.25, "asymmetry": 0.62}, "C12": {"Vzz_1e21_V_per_m2": 2.93, "asymmetry": 0.2}, "C13": {"Vzz_1e21_V_per_m2": 3.16, "asymmetry": 0.08}, "C14": {"Vzz_1e21_V_per_m2": 3.69, "asymmetry": 0.06}, "C15": {"Vzz_1e21_V_per_m2": 3.52, "asymmetry": 0.11}, "C16": {"Vzz_1e21_V_per_m2": 2.84, "asymmetry": 0.19}, "C17": {"Vzz_1e21_V_per_m2": 1.34, "asymmetry": 0.54}, "C18": {"Vzz_1e21_V_per_m2": -0.73, "asymmetry": 0.69}, "C19": {"Vzz_1e21_V_per_m2": -3.31, "asymmetry": 0.8}, "C20": {"Vzz_1e21_V_per_m2": 4.71, "asymmetry": 0.11}, "C21": {"Vzz_1e21_V_per_m2": 1.99, "asymmetry": 0.4}, "C22": {"Vzz_1e21_V_per_m2": 2.59, "asymmetry": 0.58}, "H1": {"Vzz_1e21_V_per_m2": 2.91, "asymmetry": 0.05, "isotope": "2H", "quadrupole_coupling_size_MHz": 0.201, "highest_NQR_line_MHz": 0.154}, "H2": {"Vzz_1e21_V_per_m2": 2.9, "asymmetry": 0.05, "isotope": "2H", "quadrupole_coupling_size_MHz": 0.201, "highest_NQR_line_MHz": 0.153}, "H3": {"Vzz_1e21_V_per_m2": 2.84, "asymmetry": 0.06, "isotope": "2H", "quadrupole_coupling_size_MHz": 0.196, "highest_NQR_line_MHz": 0.15}, "H4": {"Vzz_1e21_V_per_m2": 2.83, "asymmetry": 0.07, "isotope": "2H", "quadrupole_coupling_size_MHz": 0.195, "highest_NQR_line_MHz": 0.15}, "H5": {"Vzz_1e21_V_per_m2": 2.9, "asymmetry": 0.06, "isotope": "2H", "quadrupole_coupling_size_MHz": 0.2, "highest_NQR_line_MHz": 0.153}, "H6": {"Vzz_1e21_V_per_m2": 2.8, "asymmetry": 0.07, "isotope": "2H", "quadrupole_coupling_size_MHz": 0.193, "highest_NQR_line_MHz": 0.148}, "H7": {"Vzz_1e21_V_per_m2": 2.72, "asymmetry": 0.04, "isotope": "2H", "quadrupole_coupling_size_MHz": 0.188, "highest_NQR_line_MHz": 0.143}, "H8": {"Vzz_1e21_V_per_m2": 2.85, "asymmetry": 0.04, "isotope": "2H", "quadrupole_coupling_size_MHz": 0.197, "highest_NQR_line_MHz": 0.15}, "H9": {"Vzz_1e21_V_per_m2": 2.92, "asymmetry": 0.06, "isotope": "2H", "quadrupole_coupling_size_MHz": 0.202, "highest_NQR_line_MHz": 0.155}, "H10": {"Vzz_1e21_V_per_m2": 2.69, "asymmetry": 0.03, "isotope": "2H", "quadrupole_coupling_size_MHz": 0.186, "highest_NQR_line_MHz": 0.141}, "H11": {"Vzz_1e21_V_per_m2": 2.87, "asymmetry": 0.06, "isotope": "2H", "quadrupole_coupling_size_MHz": 0.198, "highest_NQR_line_MHz": 0.152}, "H12": {"Vzz_1e21_V_per_m2": 2.86, "asymmetry": 0.07, "isotope": "2H", "quadrupole_coupling_size_MHz": 0.198, "highest_NQR_line_MHz": 0.152}, "H13": {"Vzz_1e21_V_per_m2": 2.73, "asymmetry": 0.04, "isotope": "2H", "quadrupole_coupling_size_MHz": 0.189, "highest_NQR_line_MHz": 0.143}, "H14": {"Vzz_1e21_V_per_m2": 2.71, "asymmetry": 0.04, "isotope": "2H", "quadrupole_coupling_size_MHz": 0.187, "highest_NQR_line_MHz": 0.142}, "O1": {"Vzz_1e21_V_per_m2": 17.7, "asymmetry": 0.73, "isotope": "17O", "quadrupole_coupling_size_MHz": 10.9, "highest_NQR_line_MHz": 3.03}, "O2": {"Vzz_1e21_V_per_m2": -17.8, "asymmetry": 0.29, "isotope": "17O", "quadrupole_coupling_size_MHz": 11.0, "highest_NQR_line_MHz": 3.25}, "Br1": {"Vzz_1e21_V_per_m2": 71.5, "asymmetry": 0.11, "Vzz_axis": "towards a neighbouring C", "isotope": "79Br", "quadrupole_coupling_size_MHz": 534, "highest_NQR_line_MHz": 267}, "Br2": {"Vzz_1e21_V_per_m2": 74.3, "asymmetry": 0.1, "Vzz_axis": "towards a neighbouring C", "isotope": "79Br", "quadrupole_coupling_size_MHz": 555, "highest_NQR_line_MHz": 278}}}, "structure": {"cell": {"a": 8.155, "b": 8.597, "c": 12.851, "alpha": 104.93, "beta": 91.69, "gamma": 107.44}, "sites": [["C", "2i", 0.0242, 0.2386, 0.4334], ["C", "2i", 0.0434, 0.3257, 0.5464], ["C", "2i", 0.076, 0.7517, 0.3899], ["C", "2i", 0.1174, 0.9126, 0.6099], ["C", "2i", 0.1455, 0.3062, 0.3676], ["C", "2i", 0.1789, 0.4808, 0.5866], ["C", "2i", 0.1772, 0.875, 0.017], ["C", "2i", 0.201, 0.9053, 0.4321], ["C", "2i", 0.2128, 0.7665, 0.9263], ["C", "2i", 0.2252, 0.9878, 0.544], ["C", "2i", 0.2496, 0.1983, 0.8782], ["C", "2i", 0.28, 0.4539, 0.4107], ["C", "2i", 0.2954, 0.5433, 0.5206], ["C", "2i", 0.2924, 0.1067, 0.7726], ["C", "2i", 0.2922, 0.9391, 0.1108], ["C", "2i", 0.362, 0.7208, 0.9292], ["C", "2i", 0.355, 0.2358, 0.7064], ["C", "2i", 0.3704, 0.1501, 0.5896], ["C", "2i", 0.3583, 0.2521, 0.969], ["C", "2i", 0.4348, 0.0282, 0.785], ["C", "2i", 0.4422, 0.894, 0.1152], ["C", "2i", 0.4789, 0.7836, 0.0233], ["H", "2i", 0.06, 0.9091, 0.014], ["H", "2i", 0.1309, 0.2393, 0.2823], ["H", "2i", 0.1243, 0.7185, 0.8523], ["H", "2i", 0.1293, 0.227, 0.8749], ["H", "2i", 0.1904, 0.5515, 0.671], ["H", "2i", 0.2857, 0.9651, 0.3802], ["H", "2i", 0.26, 0.3028, 0.7096], ["H", "2i", 0.2686, 0.0252, 0.1823], ["H", "2i", 0.3735, 0.5024, 0.3592], ["H", "2i", 0.3694, 0.237, 0.5406], ["H", "2i", 0.3974, 0.6628, 0.5542], ["H", "2i", 0.3902, 0.6388, 0.8575], ["H", "2i", 0.4778, 0.3288, 0.7476], ["H", "2i", 0.4944, 0.1255, 0.5828], ["O", "2i", 0.1347, 0.9772, 0.72], ["O", "2i", 0.4474, 0.91, 0.713], ["Br", "2i", 0.0692, 0.6402, 0.2402], ["Br", "2i", 0.2909, 0.3772, 0.0963]], "relaxed_in": "r²SCAN+rVV10", "starting_structure": "a measured one from the Crystallography Open Database"}, "ground_state": {"method": "r²SCAN+rVV10", "program": "dft", "energy_above_hull_meV_per_atom": 224, "magnetic_order": "none"}, "notes_on_the_results": {"notes": ["By Löwdin's projections, Br1's p orbital along the axis of Vzz holds 1.23 electrons, and the two across it 1.94 each on average; Br2's p orbital along the axis of Vzz holds 1.20 electrons, and the two across it 1.94 each on average. These counts move charge from anions to cations, so they compare only between sites with like neighbours, and to about 0.03 electron. In our tests such counts followed large changes of a gradient, but not always those of about 10%.", "The remaining notes are on the crystal's structure and ground state.", "Its volume ends 6% smaller than in the measured structure from which it began. The calculation leaves out thermal and zero-point expansion.", "In our tests on crystals of molecules, so narrow a gap in r²SCAN+rVV10 was typically 25 to 40% narrower than HSE06's, which may itself be too narrow."]}, "run_times": {"this_property": ["r²SCAN+rVV10 single point with electric field gradients (80 atoms, 60 k-points): 48 s on 16 vCPUs (Intel Xeon).", "r²SCAN+rVV10 single point (80 atoms, 60 k-points): 2.6 min on 16 vCPUs (Intel Xeon).", "Together these used 55 vCPU-minutes."]}}